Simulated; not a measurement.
{"material": "amorphous SiO₂/largely crystalline HfO₂ with an oxide layer of 50% Ba and 50% Mg", "family": "dipole layers between amorphous silica and largely crystalline hafnia", "design": {"dopant": "Ba", "codopant": "Mg", "share": 50}, "added_cations_1e14_per_cm2": {"Ba": 3.63, "Mg": 3.63}, "method": "Learned potentials made this structure. NEP89 quenched the two films, and PET-MAD relaxed them, and then, with every mass set to 25 u, melted the middle of the stack at 5000 K, held it at 3200 K for 4.5 ps, cooled it to 1400 K in 9 ps and then to 100 K, and relaxed it. r²SCAN at 500 eV (PAW, Γ point, dipole correction) then relaxed it for up to 12 steps, towards 0.12 eV/Å. Atoms tagged 0 stayed where the potentials put them, and those tagged 2 moved as one body. The undoped stacks' and crystalline oxides' values were calculated beforehand in the DFT code, with the same PAW files. A threshold shift is the vacuum step of a blank, which is the same stack with a layer of HfO₂, less this stack's.", "check_against_measurements": "This method missed its check: for six elements, differences between mean shifts were 0.32 V off, where 0.25 was allowed and predicting no change gives 0.44. That supports a large change's direction, and not its size. The other quantities are unchecked. No measured shift was compared for Ba.", "limits": "There is no silicon channel, gate metal or fixed charge, and the layer was put at the interface by hand. The potentials have no explicit long-range electrostatics. PET-MAD's energies favour large dipoles more than r²SCAN's do, so it probably exaggerates differences between layers. The slab's free faces can set its gap. The melt's height is fixed by an assumed volume for each oxide, which the added thickness mostly repeats.", "note": "This is one small glass. Its step scatters from glass to glass by 0.6 to 1.2 V, depending on the layer, so only the mean of many is a prediction. A state's shares are as the DFT code divides it among the atoms, and another division would give other shares.", "zero_of_the_shifts": "The blank only adds HfO₂ to HfO₂, which should shift nothing, yet its vacuum step lies 0.26 ± 0.05 V from that of the stack with no layer, for an unknown cause. So the zero of these shifts is unsure by about that much, and those from the blank were mostly more negative than the measured ones.", "threshold_shift_of_all_cells_V": {"mean": -0.983, "standard_error": 0.074, "cells": 128, "mean_from_the_stack_with_no_layer": -0.718}, "r2SCAN": {"vacuum_step_hafnia_less_silica_eV": -0.391, "slab_gap_eV": 3.781, "highest_filled_state_shares": {"Si": 0.0, "O": 0.95, "Hf": 0.03, "Mg": 0.01, "Ba": 0.0}, "lowest_empty_state_shares": {"Si": 0.02, "O": 0.5, "Hf": 0.22, "Mg": 0.03, "Ba": 0.22}, "threshold_shift_V": -1.117, "largest_force_left_eV_per_angstrom": 0.098, "dopants": {"Ba": {"effective_coordination_number": 5.57, "oxygen_bond_angstrom": 2.734, "share_of_its_oxygens_on_Si": 0.53, "share_of_its_oxygens_on_Hf": 0.63}, "Mg": {"effective_coordination_number": 3.92, "oxygen_bond_angstrom": 1.986, "share_of_its_oxygens_on_Si": 0.4, "share_of_its_oxygens_on_Hf": 0.67}}, "Si_O_Si_bridges": 43, "oxygens_on_one_Si": 10, "O_O_bonds": 0}, "structure_from_the_learned_potentials": {"cell_angstrom": [10.5, 10.5, 29.0], "elements": "Si O O O O O O Si O Si O O Si O Si Si O O O O O O O Si O Si Si Si O Si O O Si O Si O O O Si Si O O O O O O Si Si O O O O O O Si Si O O O O O Si Si O O O O Si O Si O Si O Hf Hf O Hf Hf Hf O O Hf Hf O O Hf Hf O Hf O O O O O O O Hf O Hf Hf O O O Hf O O O O O O Hf O O Hf O O O Hf O O O Hf O O O Hf O Hf O O O O O O O Hf Hf O Hf Hf O O O O Mg O O Ba O Mg O O Mg Mg Ba O Ba O O Ba", "tags": "0001010101010001011001101010100111000001011010011110001100101100101111101222212122212212112121222111122122112211111112222221122111212121122121111111111111111111", "positions_angstrom": [[4.192, 7.309, 6.324], [10.113, 2.678, 7.0], [5.676, 0.878, 5.202], [4.827, 3.985, 11.598], [7.445, 2.252, 6.707], [3.584, 5.972, 12.649], [2.158, 2.069, 6.478], [6.879, 8.951, 13.6], [2.629, 6.923, 6.096], [1.122, 0.373, 12.45], [1.363, 6.406, 8.424], [2.566, 4.916, 10.526], [7.486, 5.762, 8.658], [6.693, 7.176, 8.545], [5.198, 10.013, 6.021], [8.1, 0.352, 9.75], [8.448, 8.192, 6.457], [7.458, 5.156, 10.174], [10.01, 8.011, 10.875], [10.499, 6.681, 6.056], [5.989, 3.708, 5.334], [4.061, 10.339, 10.813], [0.999, 6.531, 12.454], [3.377, 1.341, 7.274], [8.964, 5.983, 12.075], [1.363, 6.176, 6.796], [9.378, 9.131, 11.865], [5.959, 2.256, 6.084], [5.912, 7.788, 14.056], [1.162, 3.162, 7.16], [6.44, 9.789, 7.042], [10.318, 3.997, 13.609], [1.43, 4.962, 9.392], [0.022, 9.718, 12.871], [8.837, 1.728, 7.304], [5.156, 6.067, 5.964], [8.263, 9.516, 8.86], [6.666, 4.734, 7.704], [5.213, 7.354, 9.162], [9.679, 2.741, 12.728], [4.788, 8.552, 5.418], [6.094, 9.923, 12.443], [4.722, 6.128, 10.06], [4.737, 2.256, 7.184], [6.528, 0.538, 10.134], [1.644, 3.34, 8.715], [6.424, 5.077, 6.11], [5.592, 9.95, 10.896], [8.878, 10.498, 11.121], [5.129, 1.931, 13.298], [1.564, 0.074, 10.909], [8.926, 6.031, 7.974], [8.643, 1.626, 8.912], [3.774, 10.405, 6.69], [4.097, 2.769, 12.43], [7.982, 4.757, 11.69], [4.245, 7.67, 7.921], [7.83, 5.786, 5.609], [5.55, 8.495, 10.253], [1.404, 4.589, 6.473], [8.855, 3.36, 11.472], [10.309, 6.479, 11.376], [8.938, 6.659, 6.464], [8.978, 0.225, 6.692], [3.162, 2.134, 11.248], [2.813, 1.052, 8.771], [0.101, 5.308, 10.258], [2.891, 0.83, 10.356], [3.012, 3.384, 13.498], [3.982, 5.313, 11.229], [7.18, 4.578, 13.087], [8.029, 9.513, 7.25], [4.301, 1.764, 20.072], [9.541, 1.612, 23.372], [4.293, 9.445, 22.271], [0.794, 8.006, 23.795], [6.042, 1.61, 23.372], [0.912, 3.235, 18.031], [9.541, 6.861, 23.371], [4.26, 9.742, 20.086], [2.543, 8.328, 21.978], [7.791, 9.448, 22.274], [2.542, 6.858, 23.368], [2.3, 7.656, 18.524], [0.789, 5.565, 23.737], [0.792, 4.194, 22.269], [9.654, 5.645, 19.528], [7.787, 5.568, 23.744], [2.573, 0.61, 19.581], [0.89, 9.796, 20.147], [7.793, 2.76, 23.798], [0.039, 6.513, 17.793], [6.042, 3.08, 21.982], [0.872, 4.411, 20.057], [7.793, 8.009, 23.798], [4.291, 8.006, 23.797], [7.79, 4.198, 22.272], [0.713, 2.272, 16.352], [4.162, 8.559, 18.118], [5.989, 0.497, 19.566], [7.718, 9.803, 20.203], [2.542, 3.078, 21.977], [4.29, 2.757, 23.796], [1.747, 6.87, 16.672], [7.787, 0.318, 23.746], [9.53, 0.358, 21.787], [9.509, 4.032, 18.168], [4.568, 7.02, 19.421], [0.794, 2.756, 23.796], [2.537, 0.354, 21.786], [2.389, 5.975, 19.744], [7.848, 6.856, 19.204], [1.158, 8.406, 15.714], [4.302, 3.292, 18.735], [7.468, 3.765, 16.155], [5.85, 4.665, 18.144], [8.616, 2.064, 13.752], [0.792, 9.444, 22.27], [9.541, 8.332, 21.983], [6.037, 0.357, 21.786], [0.789, 0.315, 23.739], [4.292, 4.195, 22.269], [2.538, 5.604, 21.785], [6.022, 9.513, 18.131], [3.825, 7.519, 16.41], [6.042, 6.858, 23.371], [6.036, 5.607, 21.785], [6.154, 5.866, 19.732], [9.514, 9.519, 18.198], [2.758, 2.226, 18.131], [4.292, 0.315, 23.742], [2.527, 4.802, 18.034], [6.043, 8.331, 21.983], [8.055, 1.578, 19.008], [9.53, 5.608, 21.786], [7.536, 3.362, 18.071], [9.552, 0.407, 19.679], [9.542, 3.082, 21.983], [2.542, 1.608, 23.369], [1.695, 4.9, 13.427], [4.292, 5.564, 23.741], [2.079, 5.583, 15.136], [4.232, 4.588, 20.227], [7.732, 4.398, 20.068], [8.415, 3.92, 14.568], [2.974, 10.172, 17.853], [2.221, 0.264, 13.588], [3.088, 8.298, 13.811], [5.802, 2.067, 18.096], [0.486, 8.32, 18.898], [8.22, 8.483, 12.769], [7.328, 10.097, 14.641], [6.86, 1.173, 13.547], [7.762, 8.682, 18.591], [5.386, 5.501, 14.927], [0.612, 6.899, 20.242], [9.934, 10.406, 15.633], [0.41, 1.817, 12.343], [0.606, 1.664, 19.291], [3.098, 1.431, 15.652]]}, "structure_after_r2SCAN": {"cell_angstrom": [10.5, 10.5, 29.0], "elements": "Si O O O O O O Si O Si O O Si O Si Si O O O O O O O Si O Si Si Si O Si O O Si O Si O O O Si Si O O O O O O Si Si O O O O O O Si Si O O O O O Si Si O O O O Si O Si O Si O Hf Hf O Hf Hf Hf O O Hf Hf O O Hf Hf O Hf O O O O O O O Hf O Hf Hf O O O Hf O O O O O O Hf O O Hf O O O Hf O O O Hf O O O Hf O Hf O O O O O O O Hf Hf O Hf Hf O O O O Mg O O Ba O Mg O O Mg Mg Ba O Ba O O Ba", "tags": "0001010101010001011001101010100111000001011010011110001100101100101111101222212122212212112121222111122122112211111112222221122111212121122121111111111111111111", "positions_angstrom": [[4.192, 7.309, 6.324], [10.113, 2.678, 7.0], [5.676, 0.878, 5.202], [4.781, 4.024, 11.589], [7.445, 2.252, 6.707], [3.548, 6.071, 12.595], [2.158, 2.069, 6.478], [6.822, 9.08, 13.566], [2.629, 6.923, 6.096], [1.019, 0.453, 12.381], [1.363, 6.406, 8.424], [2.516, 4.934, 10.54], [7.486, 5.762, 8.658], [6.693, 7.176, 8.545], [5.198, 10.013, 6.021], [8.039, 0.364, 9.726], [8.448, 8.192, 6.457], [7.397, 5.192, 10.162], [9.885, 8.073, 10.794], [10.499, 6.681, 6.056], [5.989, 3.708, 5.334], [3.995, 10.322, 10.826], [0.963, 6.666, 12.314], [3.377, 1.341, 7.274], [8.919, 6.051, 12.02], [1.363, 6.176, 6.796], [9.293, 9.168, 11.84], [5.959, 2.256, 6.084], [5.819, 7.959, 14.037], [1.162, 3.162, 7.16], [6.44, 9.789, 7.042], [10.293, 4.127, 13.481], [1.398, 4.965, 9.393], [-0.034, 9.764, 12.796], [8.837, 1.728, 7.304], [5.156, 6.067, 5.964], [8.263, 9.516, 8.86], [6.666, 4.734, 7.704], [5.213, 7.354, 9.162], [9.609, 2.85, 12.687], [4.788, 8.552, 5.418], [6.079, 10.033, 12.378], [4.69, 6.125, 10.024], [4.737, 2.256, 7.184], [6.444, 0.546, 10.012], [1.644, 3.34, 8.715], [6.424, 5.077, 6.11], [5.544, 9.98, 10.851], [8.75, 10.535, 11.129], [5.008, 1.997, 13.333], [1.493, 0.136, 10.854], [8.926, 6.031, 7.974], [8.643, 1.626, 8.912], [3.774, 10.405, 6.69], [4.015, 2.835, 12.422], [7.921, 4.826, 11.678], [4.245, 7.67, 7.921], [7.83, 5.786, 5.609], [5.529, 8.504, 10.248], [1.404, 4.589, 6.473], [8.756, 3.418, 11.433], [10.24, 6.548, 11.284], [8.938, 6.659, 6.464], [8.978, 0.225, 6.692], [3.14, 2.162, 11.218], [2.813, 1.052, 8.771], [0.045, 5.327, 10.213], [2.856, 0.847, 10.356], [2.908, 3.511, 13.428], [3.944, 5.352, 11.212], [7.123, 4.679, 13.066], [8.029, 9.513, 7.25], [3.937, 2.282, 19.878], [9.168, 2.149, 23.163], [3.92, 9.982, 22.062], [0.421, 8.543, 23.586], [5.669, 2.147, 23.164], [0.546, 3.727, 17.811], [9.168, 7.398, 23.162], [3.878, 10.263, 19.874], [2.17, 8.866, 21.77], [7.418, 9.985, 22.065], [2.169, 7.395, 23.159], [1.963, 8.111, 18.325], [0.416, 6.102, 23.529], [0.419, 4.732, 22.06], [9.288, 6.147, 19.305], [7.414, 6.105, 23.535], [2.189, 1.115, 19.388], [0.517, 10.298, 19.936], [7.42, 3.297, 23.589], [-0.24, 6.899, 17.572], [5.669, 3.618, 21.774], [0.515, 4.919, 19.846], [7.42, 8.546, 23.59], [3.918, 8.543, 23.588], [7.417, 4.735, 22.063], [0.362, 2.796, 16.128], [3.809, 9.055, 17.956], [5.627, 1.012, 19.366], [7.346, 10.281, 19.983], [2.169, 3.615, 21.768], [3.917, 3.294, 23.588], [1.507, 7.224, 16.492], [7.414, 0.856, 23.538], [9.157, 0.896, 21.578], [9.134, 4.49, 17.992], [4.259, 7.553, 19.238], [0.421, 3.294, 23.587], [2.164, 0.891, 21.577], [2.0, 6.452, 19.552], [7.485, 7.343, 18.936], [0.911, 8.695, 15.464], [3.924, 3.788, 18.539], [7.203, 4.071, 15.993], [5.503, 5.147, 17.906], [8.56, 2.213, 13.756], [0.419, 9.982, 22.061], [9.168, 8.87, 21.774], [5.664, 0.894, 21.578], [0.416, 0.852, 23.53], [3.919, 4.732, 22.061], [2.165, 6.141, 21.576], [5.645, 10.041, 17.914], [3.562, 7.973, 16.265], [5.669, 7.395, 23.162], [5.663, 6.144, 21.576], [5.797, 6.361, 19.514], [9.164, 9.987, 17.988], [2.375, 2.705, 17.963], [3.919, 0.852, 23.533], [2.213, 5.268, 17.84], [5.67, 8.868, 21.774], [7.638, 2.064, 18.892], [9.156, 6.145, 21.577], [7.176, 3.816, 17.933], [9.18, 0.878, 19.481], [9.168, 3.619, 21.774], [2.169, 2.146, 23.161], [1.645, 5.084, 13.344], [3.918, 6.101, 23.532], [1.965, 5.869, 15.015], [3.88, 5.111, 20.011], [7.359, 4.907, 19.867], [8.41, 4.081, 14.566], [2.542, 10.632, 17.67], [2.127, 0.432, 13.51], [3.041, 8.497, 13.687], [5.408, 2.542, 17.867], [0.159, 8.808, 18.668], [8.159, 8.532, 12.783], [7.275, 10.242, 14.589], [6.783, 1.34, 13.558], [7.386, 9.185, 18.345], [5.326, 5.67, 14.91], [0.222, 7.407, 20.02], [9.779, 10.689, 15.491], [0.272, 1.87, 12.25], [0.196, 2.15, 19.048], [2.829, 1.76, 15.566]]}, "run_times": ["melt and quench of 2 cells with the learned potential PET-MAD, 64 runs (160 atoms): 2,010 to 4,848 s each on 4 vCPUs (AMD EPYC, Intel Xeon).", "r²SCAN relaxation, 128 runs (160 atoms): 110 to 1,041 s each on 16 vCPUs (AMD EPYC, Intel Xeon).", "HSE06 single point, 4 runs (160 atoms): 398 to 559 s each on 16 vCPUs (AMD EPYC)."]}